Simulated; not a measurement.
{"formula": "BaAu2", "space_group": "P6/mmm", "property": "dilute substitutional solute", "of": {"solute": "Mn"}, "method": {"name": "r²SCAN supercell, relaxed in a fixed cell and corrected for its strain", "program": "dft", "known_error": "In pure non-magnetic metals, plain r²SCAN missed 22 measured heats of solution by 0.13 eV on average and up to 0.5, 32 changes of volume by 0.6 Å³ and up to 3.8, with transition metals' the worst, and 18 bindings with a vacancy by 0.07 eV and up to 0.2, and all three heats at saturation were 0.3 to 0.7 eV too high; no compound was checked."}, "notes": ["One atom of Mn took the place of one of Au or Ba in a supercell of 48 atoms that repeats every 9.7 Å, and the atoms were relaxed in the fixed cell. Each of two unlike sites was calculated.", "The values leave out spin–orbit coupling."], "values": {"replaces": "Au", "heat_of_solution_from_its_element_eV": 0.45, "chemical_potential_of_the_replaced_atom_for_that_heat_from_its_element_eV": -0.87, "heat_of_solution_at_saturation_eV": 0.53, "change_of_volume_Å3_per_solute_atom": -2.1, "solute_moment_μB": 4.3}, "structure": {"cell": {"a": 4.841, "c": 4.196}, "sites": [["Ba", "1a", 0, 0, 0], ["Au", "2d", "1/3", "2/3", 0.5]], "relaxed_in": "r²SCAN", "starting_structure": "a measured one from the Crystallography Open Database"}, "ground_state": {"method": "r²SCAN", "program": "dft", "energy_above_hull_meV_per_atom": 0, "magnetic_order": "none"}, "notes_on_the_results": {"notes": ["Its heat of solution on Au is 0.45 eV, counted from antiferromagnetic δ-Mn (space group Im-3m, lower in r²SCAN than its usual form). That is for the growth of the host that favours the solute most, with a chemical potential, counted from the element at 0 K, of −0.87 eV for Au, in equilibrium with solid Ba₃Au₅ (structure by analogy). The heat would be 1.07 eV on Ba, in the growth that favours each. So those differences needn't be site preferences. The Mn prefers the site of Au to that of Ba by 2.06 eV where the host is grown poorest in Au, and the site of Ba to that of Au by 0.10 eV where it is poorest in Ba. At saturation the heat on Au is 0.53 eV, with chemical potentials, counted from the elements at 0 K, of −0.08 eV for Mn and −0.87 eV for Au, in equilibrium with solid Ba₃Au₅ (structure by analogy) and solid Mn₂Au from the Materials Project. That heat depends on how stable solid Ba₃Au₅ really is, for which only a predicted structure was used. The higher the heat at saturation, the less dissolves.", "With the Mn on Au, relaxing moves the nearest atoms: 3 Au by 0.19 Å inwards. The Mn ends 0.57 Å off the site, and as nearest neighbours has 4 Au at 2.65 to 2.76 Å. By the cell's stress and the host's bulk modulus, each atom of Mn would shrink the crystal by 2.1 Å³, or 8% of a mean atom's volume. The Mn has a moment of 4.29 μB. A real solute's may fluctuate or be screened, which this calculation can't show, and its size and heat depend on it. The cell has a net moment of 4.77 μB, along the solute's.", "On Ba the Mn would change the volume by −16.7 Å³, ends 0.94 Å off the site, has a moment of 4.48 μB, and has 6 Au at 2.78 to 2.85 Å.", "No site between the atoms was calculated. Each cell was relaxed again after the Mn had been pushed 0.3 Å off its place, so that no symmetry could hold it. That lowered the cell's energy by 0.11 eV for the lone Mn on Au and 0.31 eV for the lone Mn on Ba, and the results above are for those forms. A lower form may still have been missed. Zero-point motion and the entropy of vibrations are left out."]}, "run_times": {"this_property": ["Choice of a supercell: 3 s on 16 vCPUs (Intel Xeon).", "r²SCAN single point, 3 runs (3 atoms, 2,304 k-points): 10 to 11 s each on 4 vCPUs, summing to 32 s.", "r²SCAN single point, 8 runs (48 atoms, spin-polarised): from 26 s (18 k-points) to 10 min (144 k-points) on 16 vCPUs (AMD EPYC), summing to 27 min.", "r²SCAN relaxation in a fixed cell, 10 runs (48 atoms, 18 k-points): from 26 s (4 steps) to 4.8 min (spin-polarised, 8 steps) on 16 vCPUs (AMD EPYC), summing to 16 min.", "Together these used 11 vCPU-hours.", "Its runs, timed or not, include those on the perfect crystal, but not any shared ones behind its elements' energies and its competing phases."]}}